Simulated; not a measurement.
{"formula": "NiCu2Au", "space_group": "P4/mmm", "property": "optical response and colour of a metal", "method": {"name": "r²SCAN", "program": "dft", "known_error": "In our tests on 21 metals, its reflectance near 633 nm missed the measured one by 4 percentage points in the median, but by 19 to 28 in copper, TiN and AuAl₂, and in an earlier test by 38 in VN."}, "notes": ["The spectrum is that of independent particles, without local fields or spin–orbit coupling. The free electrons' damping isn't calculated, but taken as 0.1 eV. The transitions between bands are smeared by 0.1 eV, and their lifetimes, which would smooth peaks and dips, are left out.", "A reflectance is a flat surface's at normal incidence, and the colour is that of its mirror reflection in daylight. They and ε are means over polarisations. The film is free-standing and has that mean ε, and the sunlight is AM1.5G. The sphere is far smaller than the wavelength, and a value for a range is a mean over photon energy.", "r²SCAN puts the filled d bands of Cu and Au too high, so any transitions from them begin too low, in a true metal by some tenths of an eV.", "The lowest plasmon is taken as the first energy at which ε₁ rises through zero with an ε₂ under 2, or under 5 if that zero is sharp."], "values": {"unscreened_plasma_energy_of_free_electrons_eV": 5.95, "least_unscreened_plasma_energy_over_polarisations_eV": 5.62, "polarisation_of_plasmon_and_onset": "along c", "lowest_plasmon_eV": null, "interband_onset_eV": null, "reflectance_percent": {"450 nm": 58, "550 nm": 64, "633 nm": 66, "650 nm": 66}, "permittivity_at_633_nm": {"ε1": -11, "ε2": 18}, "interband_ε2": {"0.5 eV": 46, "0.75 eV": 54, "1 eV": 41, "1.25 eV": 30, "1.5 eV": 24, "2 eV": 17, "3 eV": 8.5, "5 eV": 6.0}, "plasmonic_quality_−ε1/ε2_at_633_nm": 0.61, "colour_CIELAB": {"L*": 84, "a*": 0, "b*": 5, "C*": 5}, "sunlight_absorbed_by_an_opaque_piece_percent": 32, "daylight_through_a_10_nm_film_percent": 27, "width_of_hyperbolic_range_eV": 0.0, "absorption_of_a_small_sphere_in_water_um2_per_um3": {"400 to 700 nm": 20, "700 to 1350 nm": 4.2}, "mean_interband_ε2_from_800_to_2500_nm": 40}, "structure": {"cell": {"a": 2.827, "c": 6.35}, "sites": [["Ni", "1a", 0, 0, 0], ["Cu", "2h", 0.5, 0.5, 0.2186], ["Au", "1b", 0, 0, 0.5]], "relaxed_in": "r²SCAN", "starting_structure": "a calculated one from the Alexandria database"}, "ground_state": {"method": "r²SCAN", "program": "dft", "energy_above_hull_meV_per_atom": 78, "magnetic_order": "none"}, "notes_on_the_results": {"notes": ["The free electrons' plasma energy is 5.95 eV (5.6 across c and 6.6 along c). The plasmon is given for light polarised along c, where the crystal conducts best. That polarisation's ε₁ first rises through zero at 6.57 eV, but with an ε₂ of 3.8 that is too damped to count as a plasmon. With such a loss a zero counts only if its width is under a fifth of its energy, and this one's width is more than that energy. That polarisation has no plasmon up to 24 eV.", "Up to 8 eV, the mean ε₂ of the transitions between bands has a local peak of 56 at 0.7 eV. For light polarised along c, the ε₂ of the transitions between bands is already over 1 at 0.3 eV, the lowest energy that is looked at, so no onset is given.", "At 633 nm, depending on the polarisation, it reflects 65% across c and 68% along c, a contrast of 3 points.", "The absorption of a small sphere of it in water has no strong, clear peak between 0.5 and 5 eV, but rises to 77 μm² per μm³ by 5 eV. The sphere's plasmon needs ε₁ near −3.5 and a small ε₂.", "From 6.58 eV to 7.90 eV, ε₁ is negative for one polarisation and positive for another, and that is the widest of several such stretches. But to count as hyperbolic it has to be larger in size than ε₂ in both, and no such range is 0.05 eV wide. Within that stretch it comes nearest at 7.40 eV, where ε is −0.29 + 3.7i across c and 0.34 + 3.8i along c."]}, "run_times": {"this_property": ["r²SCAN single point with independent-particle optics (4 atoms, 1,152 k-points, 61 bands, k·p interpolation between the k-points): 33 s on 4 vCPUs (AMD EPYC)."]}}